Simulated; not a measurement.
{"material": "Ni₃B on diamond(001)", "family": "contacts to diamond", "design": {"semiconductor": "diamond", "face": "(001)", "contact": "Ni3B", "termination": null}, "name": "Ni₃B on diamond(001)", "semiconductor": "diamond", "semiconductor_face": "(001)", "contact": "Ni3B", "contact_structure": "relaxed from COD 8102955", "contact_space_group": "Pnma", "spin": "none, so any magnetic order is left out", "terminating_element": null, "segregated_element": null, "method": "Periodic cells of alternating semiconductor and contact, each with two interfaces and its own orientation of the contact, which takes the strain. The learned potential PET-MAD chose each cell's endings and arrangement. Our DFT code then relaxed all but the semiconductor's middle in r²SCAN (PAW, 480 eV). A barrier joins r²SCAN's Fermi level to the bulk's HSE06 band edges through the electrostatic potential in that middle, with spin–orbit coupling in the valence edge. It and the interface energy are means of the cell's two interfaces. The interface energy is against the bulk semiconductor and the strained contact, whose strain energy is the learned potential's, at the chemical potentials given, which are in the middle of any range that is left free, and against the pure element for any added atoms. That with no reservoir has each cell at the potentials that favour it least, of those that the two crystals allow. A relaxation has settled once its forces are under 0.12 eV/Å and the next step promises under 0.03 eV, or once they are under 0.35 eV/Å and two steps have gained under 0.03 eV.", "check_against_measurements": {"summary": "This method failed its comparison with measurements on such contacts. Against published hole barriers of 38 contacts on bare or terminated diamond, it was 0.62 eV off (root mean square), and 0.31 eV too high on average. The difference between two contacts or terminations was 0.66 eV off, which ties with the 0.67 eV of predicting none. Compounds and interface energies are unchecked. That comparison came before terminated faces were made to keep their order, and a rerun of most of those cases was no better. The calculated gap is 5.30 eV, against a measured 5.47 (as quoted by Baumann and Nemanich, Journal of Applied Physics 83, 2072, 1998). So these values are this method's, and aren't known to be a real contact's.", "properties": {}}, "notes": ["with one cell, the barrier is that of the arrangement found, and another search could give a different one", "every interface is clean and at 0 K; the search lets the outer 3 to 4 Å of each crystal mix, which for a reactive metal can take up most or all of the contact, as that may be only 11 Å thick", "the search is short and can miss the lowest arrangement, and the barriers have no image lowering or band bending", "the k-mesh is shifted to leave out the zone's centre, so states at a band's very edge aren't sampled; a negative barrier means that the Fermi level lies in the band, and its size is rough", "VASP supplied the band edges' small steps from the k-mesh to the true extrema, and the spin–orbit shift"], "electron_barrier_eV": 4.35, "hole_barrier_eV": 0.95, "hse06_band_gap_eV": 5.3, "interface_energy_J_per_m2": 4.15, "interface_energy_with_no_reservoir_J_per_m2": 4.39, "values_are": "means over the cells", "cells_without_a_result": 0, "barrier_standard_error_eV": 0.14, "barrier_standard_error_is": "from the 0.14 eV by which such a contact's cells usually scatter", "chemical_potentials_against_the_elements_eV": {"C": 0.0, "Ni": -0.16, "B": -0.48}, "cells": [{"contact_face": "(011)", "contact_strains_percent": [-2.0, -4.0], "area_angstrom2": 38.0, "formula": "C117B17Ni44", "electron_barrier_eV": 4.35, "hole_barrier_eV": 0.95, "interface_energy_J_per_m2": 4.15, "k_mesh": [6, 4, 1], "largest_force_eV_per_angstrom": 0.208, "relaxation_settled": true, "thickest_mixed_layer_angstrom": 0.0, "contact_atoms": 61, "contact_atoms_over_3.6_angstrom_from_the_semiconductors": 36, "structure_from_the_learned_potential": {"lattice_angstrom": [[5.035, 0.0, 0.0], [0.0, 7.553, 0.0], [-1.787, -3.026, 32.336]], "species": ["Ni", "Ni", "Ni", "Ni", "B", "B", "Ni", "Ni", "Ni", "B", "B", "Ni", "Ni", "Ni", "C", "C", "C", "C", "C", "C", "C", "C", "C", "C", "C", "C", "C", "C", "C", "C", "C", "C", "C", "C", "C", "C", "C", "C", "C", "C", "C", "C", "C", "C", "C", "C", "C", "C", "C", "C", "C", "C", "C", "C", "C", "C", "C", "C", "C", "C", "C", "C", "C", "C", "C", "C", "C", "C", "C", "C", "C", "C", "C", "C", "C", "C", "C", "C", "C", "C", "C", "C", "C", "C", "C", "C", "C", "C", "C", "C", "C", "C", "C", "C", "C", "C", "C", "C", "C", "C", "C", "C", "C", "C", "C", "C", "C", "C", "C", "C", "C", "C", "C", "C", "C", "C", "C", "C", "C", "C", "C", "C", "C", "C", "C", "C", "C", "C", "C", "C", "C", "Ni", "Ni", "B", "Ni", "B", "Ni", "B", "Ni", "Ni", "B", "B", "Ni", "Ni", "Ni", "Ni", "Ni", "Ni", "Ni", "Ni", "B", "B", "Ni", "Ni", "Ni", "Ni", "B", "B", "Ni", "Ni", "Ni", "Ni", "Ni", "Ni", "Ni", "Ni", "B", "B", "Ni", "Ni", "Ni", "Ni", "B", "B", "Ni", "Ni", "Ni", "Ni"], "cartesian_positions_angstrom": [[0.161, 0.793, -11.278], [2.447, 4.511, -10.996], [4.204, 2.96, -10.982], [3.403, 6.673, -10.882], [1.907, 0.325, -10.544], [0.581, 4.197, -10.55], [0.722, 6.218, -10.205], [1.463, 2.467, -9.932], [3.557, 1.168, -9.457], [3.253, 3.183, -9.349], [4.253, 6.805, -9.166], [1.31, 4.575, -8.555], [1.212, 0.476, -8.543], [3.839, 4.93, -8.523], [1.249, 2.481, -7.973], [3.717, 2.579, -7.966], [3.79, 7.539, -7.921], [5.009, 2.532, -7.15], [2.536, 0.015, -7.131], [0.081, 5.008, -7.119], [2.486, 5.01, -7.115], [2.498, 2.515, -7.086], [5.006, 0.032, -7.078], [2.502, 6.284, -6.278], [0.041, 6.288, -6.268], [5.04, 3.784, -6.227], [2.516, 3.783, -6.214], [5.025, 1.272, -6.216], [2.519, 1.254, -6.215], [3.784, 6.282, -5.356], [1.27, 6.293, -5.341], [3.778, 3.779, -5.328], [1.257, 1.264, -5.337], [1.261, 3.773, -5.323], [3.775, 1.267, -5.321], [3.778, 5.036, -4.452], [3.776, -0.003, -4.459], [1.259, 0.003, -4.453], [1.257, 5.035, -4.449], [1.258, 2.514, -4.445], [3.778, 2.518, -4.441], [2.518, 0.0, -3.561], [2.518, 2.518, -3.561], [2.518, 5.036, -3.561], [0.0, 0.0, -3.561], [0.0, 2.518, -3.561], [0.0, 5.036, -3.561], [2.518, 1.259, -2.67], [2.518, 3.777, -2.67], [2.518, 6.294, -2.67], [0.0, 1.259, -2.67], [0.0, 3.777, -2.67], [5.036, 6.294, -2.67], [3.777, 6.294, -1.78], [3.777, 1.259, -1.78], [3.777, 3.777, -1.78], [1.259, 6.294, -1.78], [1.259, 1.259, -1.78], [1.259, 3.777, -1.78], [3.777, 7.553, -0.89], [3.777, 2.518, -0.89], [3.777, 5.036, -0.89], [1.259, 7.553, -0.89], [1.259, 2.518, -0.89], [1.259, 5.036, -0.89], [0.0, 5.036, 0.0], [0.0, 0.0, 0.0], [0.0, 2.518, 0.0], [2.518, 5.036, 0.0], [2.518, 0.0, 0.0], [2.518, 2.518, 0.0], [0.0, 6.294, 0.89], [0.0, 1.259, 0.89], [0.0, 3.777, 0.89], [2.518, 6.294, 0.89], [2.518, 1.259, 0.89], [2.518, 3.777, 0.89], [1.259, 3.777, 1.78], [1.259, 6.294, 1.78], [1.259, 1.259, 1.78], [3.777, 3.777, 1.78], [3.777, 6.294, 1.78], [3.777, 1.259, 1.78], [1.259, 5.036, 2.67], [1.259, 7.553, 2.67], [1.259, 2.518, 2.67], [3.777, 5.036, 2.67], [3.777, 7.553, 2.67], [3.777, 2.518, 2.67], [2.518, 2.518, 3.561], [2.518, 5.036, 3.561], [2.518, 0.0, 3.561], [5.036, 2.518, 3.561], [5.036, 5.036, 3.561], [5.036, 0.0, 3.561], [2.52, 3.765, 4.436], [5.033, 3.764, 4.438], [2.522, 6.311, 4.441], [-0.001, 6.311, 4.442], [2.523, 1.252, 4.471], [5.035, 1.253, 4.473], [1.261, 3.77, 5.313], [1.262, 6.311, 5.319], [3.774, 3.766, 5.321], [3.776, 6.313, 5.327], [1.263, 1.244, 5.375], [3.776, 1.249, 5.38], [1.26, 5.045, 6.153], [3.776, 5.044, 6.155], [1.26, 2.52, 6.238], [3.775, 2.52, 6.252], [1.262, 7.535, 6.292], [3.778, 7.54, 6.292], [0.001, 5.03, 6.993], [2.52, 5.026, 7.006], [0.006, 2.542, 7.14], [2.511, 2.538, 7.153], [-0.0, 7.53, 7.202], [2.522, 7.532, 7.208], [5.041, 3.858, 7.945], [2.525, 3.85, 7.966], [5.036, 6.179, 8.013], [2.522, 6.184, 8.027], [5.03, 1.304, 8.084], [2.513, 1.294, 8.113], [1.26, 4.16, 8.763], [3.792, 4.156, 8.772], [1.249, 5.77, 8.818], [3.794, 5.762, 8.835], [3.783, 1.335, 8.942], [1.235, 1.321, 8.952], [2.498, 6.645, 10.254], [1.353, 2.901, 10.273], [3.88, 0.667, 10.311], [3.838, 2.89, 10.332], [1.072, 0.685, 10.343], [4.997, 6.341, 10.526], [0.117, 4.264, 10.774], [2.482, 1.22, 11.673], [1.622, 4.95, 11.724], [1.356, 7.059, 11.937], [2.611, 3.245, 11.986], [4.904, 0.84, 12.0], [4.072, 4.526, 12.278], [3.163, 6.691, 12.69], [0.821, 2.908, 12.753], [3.39, 2.357, 13.597], [0.59, 6.138, 13.552], [1.579, 0.734, 13.919], [2.346, 4.506, 14.006], [3.837, 5.766, 14.313], [0.14, 1.996, 14.377], [4.827, 4.069, 14.658], [4.187, 0.29, 14.568], [2.318, 6.505, 15.384], [1.667, 2.712, 15.415], [2.658, 0.988, 15.668], [1.307, 4.803, 15.739], [4.848, 6.058, 16.064], [4.115, 2.249, 16.076], [0.858, 0.643, 16.437], [3.102, 4.415, 16.485], [3.359, 0.081, 17.334], [0.571, 3.85, 17.323], [1.622, 5.995, 17.726], [2.308, 2.221, 17.746], [3.815, 3.458, 18.092], [0.126, 7.249, 18.035], [4.838, 1.769, 18.382], [4.185, 5.537, 18.411], [2.289, 4.186, 19.152], [1.628, 0.411, 19.143], [2.674, 6.283, 19.461], [1.29, 2.431, 19.579], [4.857, 3.715, 19.847], [4.233, 7.51, 19.852], [0.879, 5.875, 20.285], [3.126, 2.08, 20.169]]}, "structure_relaxed_in_r2scan": {"lattice_angstrom": [[5.035, 0.0, 0.0], [0.0, 7.553, 0.0], [-1.777, -3.049, 32.307]], "species": ["Ni", "Ni", "Ni", "Ni", "B", "B", "Ni", "Ni", "Ni", "B", "B", "Ni", "Ni", "Ni", "C", "C", "C", "C", "C", "C", "C", "C", "C", "C", "C", "C", "C", "C", "C", "C", "C", "C", "C", "C", "C", "C", "C", "C", "C", "C", "C", "C", "C", "C", "C", "C", "C", "C", "C", "C", "C", "C", "C", "C", "C", "C", "C", "C", "C", "C", "C", "C", "C", "C", "C", "C", "C", "C", "C", "C", "C", "C", "C", "C", "C", "C", "C", "C", "C", "C", "C", "C", "C", "C", "C", "C", "C", "C", "C", "C", "C", "C", "C", "C", "C", "C", "C", "C", "C", "C", "C", "C", "C", "C", "C", "C", "C", "C", "C", "C", "C", "C", "C", "C", "C", "C", "C", "C", "C", "C", "C", "C", "C", "C", "C", "C", "C", "C", "C", "C", "C", "Ni", "Ni", "B", "Ni", "B", "Ni", "B", "Ni", "Ni", "B", "B", "Ni", "Ni", "Ni", "Ni", "Ni", "Ni", "Ni", "Ni", "B", "B", "Ni", "Ni", "Ni", "Ni", "B", "B", "Ni", "Ni", "Ni", "Ni", "Ni", "Ni", "Ni", "Ni", "B", "B", "Ni", "Ni", "Ni", "Ni", "B", "B", "Ni", "Ni", "Ni", "Ni"], "cartesian_positions_angstrom": [[0.135, 0.834, -11.235], [2.447, 4.537, -10.973], [4.203, 2.996, -10.959], [3.362, 6.696, -10.868], [1.897, 0.413, -10.511], [0.576, 4.218, -10.506], [0.774, 6.257, -10.259], [1.473, 2.496, -9.914], [3.534, 1.219, -9.45], [3.326, 3.285, -9.287], [4.338, 6.945, -9.232], [1.3, 4.664, -8.567], [1.242, 0.419, -8.526], [3.804, 5.113, -8.57], [1.25, 2.467, -7.987], [3.72, 2.552, -7.966], [3.79, 7.516, -7.926], [5.01, 2.526, -7.16], [2.535, 0.008, -7.12], [0.046, 5.025, -7.126], [2.488, 5.021, -7.112], [2.493, 2.511, -7.101], [5.013, 0.029, -7.078], [2.5, 6.286, -6.267], [0.03, 6.293, -6.265], [5.028, 3.789, -6.247], [2.514, 3.785, -6.227], [5.027, 1.271, -6.219], [2.515, 1.254, -6.216], [3.781, 6.29, -5.358], [1.263, 6.294, -5.341], [3.773, 3.778, -5.34], [1.254, 1.264, -5.337], [1.253, 3.777, -5.338], [3.773, 1.265, -5.326], [3.777, 5.037, -4.458], [3.779, -0.003, -4.456], [1.257, 0.003, -4.452], [1.258, 5.037, -4.453], [1.259, 2.519, -4.449], [3.777, 2.522, -4.445], [2.518, 0.0, -3.561], [2.518, 2.518, -3.561], [2.518, 5.036, -3.561], [0.0, 0.0, -3.561], [0.0, 2.518, -3.561], [0.0, 5.036, -3.561], [2.518, 1.259, -2.67], [2.518, 3.777, -2.67], [2.518, 6.294, -2.67], [0.0, 1.259, -2.67], [0.0, 3.777, -2.67], [5.036, 6.294, -2.67], [3.777, 6.294, -1.78], [3.777, 1.259, -1.78], [3.777, 3.777, -1.78], [1.259, 6.294, -1.78], [1.259, 1.259, -1.78], [1.259, 3.777, -1.78], [3.777, 7.553, -0.89], [3.777, 2.518, -0.89], [3.777, 5.036, -0.89], [1.259, 7.553, -0.89], [1.259, 2.518, -0.89], [1.259, 5.036, -0.89], [0.0, 5.036, 0.0], [0.0, 0.0, 0.0], [0.0, 2.518, 0.0], [2.518, 5.036, 0.0], [2.518, 0.0, 0.0], [2.518, 2.518, 0.0], [0.0, 6.294, 0.89], [0.0, 1.259, 0.89], [0.0, 3.777, 0.89], [2.518, 6.294, 0.89], [2.518, 1.259, 0.89], [2.518, 3.777, 0.89], [1.259, 3.777, 1.78], [1.259, 6.294, 1.78], [1.259, 1.259, 1.78], [3.777, 3.777, 1.78], [3.777, 6.294, 1.78], [3.777, 1.259, 1.78], [1.259, 5.036, 2.67], [1.259, 7.553, 2.67], [1.259, 2.518, 2.67], [3.777, 5.036, 2.67], [3.777, 7.553, 2.67], [3.777, 2.518, 2.67], [2.518, 2.518, 3.561], [2.518, 5.036, 3.561], [2.518, 0.0, 3.561], [5.036, 2.518, 3.561], [5.036, 5.036, 3.561], [5.036, 0.0, 3.561], [2.519, 3.767, 4.437], [5.036, 3.767, 4.439], [2.517, 6.311, 4.445], [0.002, 6.31, 4.446], [2.515, 1.253, 4.471], [5.038, 1.253, 4.473], [1.262, 3.762, 5.317], [1.262, 6.307, 5.333], [3.775, 3.76, 5.317], [3.776, 6.31, 5.329], [1.26, 1.256, 5.382], [3.775, 1.254, 5.374], [1.262, 5.037, 6.161], [3.78, 5.039, 6.155], [1.26, 2.524, 6.259], [3.773, 2.519, 6.256], [1.259, 7.542, 6.294], [3.778, 7.544, 6.29], [0.001, 5.032, 6.998], [2.526, 5.025, 7.006], [-0.003, 2.541, 7.146], [2.516, 2.533, 7.162], [-0.003, 7.528, 7.21], [2.52, 7.526, 7.21], [5.037, 3.852, 7.941], [2.523, 3.843, 7.964], [5.037, 6.18, 8.03], [2.523, 6.184, 8.033], [5.026, 1.305, 8.094], [2.506, 1.289, 8.122], [1.256, 4.148, 8.756], [3.79, 4.145, 8.775], [1.256, 5.763, 8.83], [3.796, 5.758, 8.86], [3.779, 1.32, 8.951], [1.226, 1.321, 8.965], [2.451, 6.681, 10.227], [1.358, 2.893, 10.28], [3.88, 0.673, 10.334], [3.845, 2.89, 10.351], [1.043, 0.676, 10.365], [4.932, 6.35, 10.581], [0.123, 4.257, 10.782], [2.476, 1.244, 11.682], [1.65, 4.983, 11.684], [1.349, 7.109, 11.905], [2.622, 3.266, 11.951], [4.894, 0.886, 12.062], [4.079, 4.537, 12.293], [3.171, 6.707, 12.638], [0.839, 2.957, 12.734], [3.381, 2.397, 13.587], [0.594, 6.159, 13.525], [1.588, 0.741, 13.928], [2.334, 4.541, 13.993], [3.831, 5.8, 14.291], [0.138, 2.012, 14.334], [4.828, 4.098, 14.646], [4.163, 0.315, 14.549], [2.316, 6.52, 15.385], [1.663, 2.727, 15.392], [2.651, 1.012, 15.676], [1.31, 4.821, 15.729], [4.852, 6.083, 16.038], [4.12, 2.27, 16.046], [0.843, 0.664, 16.425], [3.112, 4.434, 16.456], [3.345, 0.084, 17.334], [0.583, 3.857, 17.307], [1.612, 5.994, 17.734], [2.315, 2.228, 17.736], [3.817, 3.472, 18.054], [0.121, 7.26, 18.014], [4.831, 1.78, 18.358], [4.182, 5.55, 18.384], [2.305, 4.181, 19.157], [1.618, 0.414, 19.138], [2.683, 6.29, 19.441], [1.284, 2.43, 19.55], [4.86, 3.737, 19.797], [4.227, 7.529, 19.834], [0.873, 5.892, 20.274], [3.126, 2.082, 20.163]]}}], "notes_on_the_results": {"notes": ["the search could add or remove atoms at the chemical potentials given, as if from a reservoir, and the interface energy includes what that gained; had the two crystals been their only source, with pure elements left over, the same cells would give 4.39 J/m², or less if those elements reacted in turn"]}, "run_times": ["structure search with the learned potential PET-MAD (178 atoms): 1,274 s on 16 vCPUs (AMD EPYC).", "r²SCAN relaxation in our DFT code (178 atoms): 400 s on 16 vCPUs (AMD EPYC).", "r²SCAN single point in our DFT code (178 atoms): 798 s on 16 vCPUs (AMD EPYC)."]}